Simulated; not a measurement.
{"series": "Ions by the loss of F from WOₙF, in the gas", "what_changes": "the number of O ligands, n", "about": "These values are gathered from the members' own records, and the series may have further members that aren't given here. A pair of members is compared in the methods that have both. The methods disagree on it if two put it in opposite orders, each by more than any stated margin, and it's otherwise too close to tell if one is within that margin. Signs are counted likewise. A percentage is null where the mean size is within the margin. Agreement between methods doesn't show that they're right.", "quantities": [{"quantity": "the threshold at 0 K of dissociative attachment, with the electron on what is lost, in eV", "methods_and_checks": ["A threshold is the least energy that an electron has to bring for the parts at rest, with no barrier or resonance calculated, and a negative one means that the step gives out energy. Single points in PySCF, in a triple-zeta basis with diffuse functions (quadruple zeta for CCSD(T)), on ωB97X-D3(BJ) structures, with a shared spin–orbit shift and, unless the value is vertical, zero-point energy. A member may never have been made. Each ion has the lowest form that any start reached. Other isomers weren't searched for, and may lie lower. Thresholds of attachment aren't checked against measurements."], "members": [{"member": "e⁻ + WF → W + F⁻", "note": "The quintet of W lies too close to its septet to be sure of its spin.", "ωB97M-V": 2.12, "PBE0-D3(BJ)": 2.03, "r²SCAN-D4": 2.14, "B2GP-PLYP-D3(BJ)": 2.12, "CCSD(T)": 2.0}, {"member": "e⁻ + WOF → WO + F⁻", "note": "The methods disagree on the spin of WO: the singlet is lower in r²SCAN-D4, by up to 0.03 eV. The relaxed WO is taken as the triplet in every method.", "ωB97M-V": 2.44, "PBE0-D3(BJ)": 2.76, "r²SCAN-D4": 3.04, "B2GP-PLYP-D3(BJ)": 2.44, "CCSD(T)": 2.39}, {"member": "e⁻ + WO2F → WO2 + F⁻", "note": "In ωB97M-V, WO2 is a mixture of spins (⟨S²⟩ is 0.44, against 0.00 for a pure singlet), and no energy is corrected for that.", "ωB97M-V": 2.91, "PBE0-D3(BJ)": 2.97, "r²SCAN-D4": 3.07, "B2GP-PLYP-D3(BJ)": 2.88, "CCSD(T)": 2.81}], "agreement": {"margin": 0.05, "all methods": {"on_each_member's_sign": {"agree": 3, "disagree": 0}, "on_each_pair's_order": {"agree": 2, "disagree": 0, "too_close_to_tell": 1}}, "PBE0-D3(BJ) against ωB97M-V": {"on_each_member's_sign": {"agree": 3, "disagree": 0}, "on_each_pair's_order": {"agree": 3, "disagree": 0}, "mean_difference": 0.0967, "mean_absolute_difference_as_percent_of_the_mean_size": 6.3, "mean_absolute_difference_in_changes_between_members_as_percent_of_their_mean_size": 51.9}, "r²SCAN-D4 against ωB97M-V": {"on_each_member's_sign": {"agree": 3, "disagree": 0}, "on_each_pair's_order": {"agree": 2, "disagree": 0, "too_close_to_tell": 1}, "mean_difference": 0.26, "mean_absolute_difference_as_percent_of_the_mean_size": 10.4, "mean_absolute_difference_in_changes_between_members_as_percent_of_their_mean_size": 73.4}, "B2GP-PLYP-D3(BJ) against ωB97M-V": {"on_each_member's_sign": {"agree": 3, "disagree": 0}, "on_each_pair's_order": {"agree": 3, "disagree": 0}, "mean_difference": -0.01, "mean_absolute_difference_as_percent_of_the_mean_size": 0.4, "mean_absolute_difference_in_changes_between_members_as_percent_of_their_mean_size": 3.8}, "CCSD(T) against ωB97M-V": {"on_each_member's_sign": {"agree": 3, "disagree": 0}, "on_each_pair's_order": {"agree": 3, "disagree": 0}, "mean_difference": -0.09, "mean_absolute_difference_as_percent_of_the_mean_size": 3.6, "mean_absolute_difference_in_changes_between_members_as_percent_of_their_mean_size": 8.9}}}, {"quantity": "the threshold at 0 K of dissociative ionisation, in eV", "methods_and_checks": ["A threshold is the least energy that an electron has to bring for the parts at rest, with no barrier or resonance calculated, and a negative one means that the step gives out energy. Single points in PySCF, in a triple-zeta basis with diffuse functions (quadruple zeta for CCSD(T)), on ωB97X-D3(BJ) structures, with a shared spin–orbit shift and, unless the value is vertical, zero-point energy. A member may never have been made. Each ion has the lowest form that any start reached. Other isomers weren't searched for, and may lie lower. The check that follows covers only the members that are marked as within it. On 16 measured thresholds of dissociative ionisation (of halomethanes, three hydrides and three carbonyls), ωB97M-V is off by a mean of 0.25 eV (2.1%), which passes the limit of 3% that was set beforehand, as do its trends."], "members": [{"member": "e⁻ + WF → W⁺ + F + 2 e⁻", "note": "The spin–orbit shift, which is only rough for a transition metal's ions, is 0.21 eV for this value.", "ωB97M-V": 13.03, "PBE0-D3(BJ)": 13.07, "r²SCAN-D4": 13.34, "B2GP-PLYP-D3(BJ)": 13.0, "CCSD(T)": 12.98}, {"member": "e⁻ + WOF → WO⁺ + F + 2 e⁻", "ωB97M-V": 13.84, "PBE0-D3(BJ)": 13.72, "r²SCAN-D4": 13.91, "B2GP-PLYP-D3(BJ)": 13.68, "CCSD(T)": 13.69}, {"member": "e⁻ + WO2F → WO2⁺ + F + 2 e⁻", "ωB97M-V": 15.07, "PBE0-D3(BJ)": 14.91, "r²SCAN-D4": 15.06, "B2GP-PLYP-D3(BJ)": 14.82, "CCSD(T)": 14.83}], "agreement": {"margin": 0.05, "all methods": {"on_each_member's_sign": {"agree": 3, "disagree": 0}, "on_each_pair's_order": {"agree": 3, "disagree": 0}}, "PBE0-D3(BJ) against ωB97M-V": {"on_each_member's_sign": {"agree": 3, "disagree": 0}, "on_each_pair's_order": {"agree": 3, "disagree": 0}, "mean_difference": -0.08, "mean_absolute_difference_as_percent_of_the_mean_size": 0.8, "mean_absolute_difference_in_changes_between_members_as_percent_of_their_mean_size": 9.8}, "r²SCAN-D4 against ωB97M-V": {"on_each_member's_sign": {"agree": 3, "disagree": 0}, "on_each_pair's_order": {"agree": 3, "disagree": 0}, "mean_difference": 0.123, "mean_absolute_difference_as_percent_of_the_mean_size": 0.9, "mean_absolute_difference_in_changes_between_members_as_percent_of_their_mean_size": 15.7}, "B2GP-PLYP-D3(BJ) against ωB97M-V": {"on_each_member's_sign": {"agree": 3, "disagree": 0}, "on_each_pair's_order": {"agree": 3, "disagree": 0}, "mean_difference": -0.147, "mean_absolute_difference_as_percent_of_the_mean_size": 1.0, "mean_absolute_difference_in_changes_between_members_as_percent_of_their_mean_size": 10.8}, "CCSD(T) against ωB97M-V": {"on_each_member's_sign": {"agree": 3, "disagree": 0}, "on_each_pair's_order": {"agree": 3, "disagree": 0}, "mean_difference": -0.147, "mean_absolute_difference_as_percent_of_the_mean_size": 1.0, "mean_absolute_difference_in_changes_between_members_as_percent_of_their_mean_size": 9.3}}}, {"quantity": "the threshold at 0 K of dissociative attachment, with the electron on what remains, in eV", "methods_and_checks": ["A threshold is the least energy that an electron has to bring for the parts at rest, with no barrier or resonance calculated, and a negative one means that the step gives out energy. Single points in PySCF, in a triple-zeta basis with diffuse functions (quadruple zeta for CCSD(T)), on ωB97X-D3(BJ) structures, with a shared spin–orbit shift and, unless the value is vertical, zero-point energy. A member may never have been made. Each ion has the lowest form that any start reached. Other isomers weren't searched for, and may lie lower. Thresholds of attachment aren't checked against measurements."], "members": [{"member": "e⁻ + WF → W⁻ + F", "ωB97M-V": 4.4, "PBE0-D3(BJ)": 4.49, "r²SCAN-D4": 4.73, "B2GP-PLYP-D3(BJ)": 4.46, "CCSD(T)": 4.24}, {"member": "e⁻ + WOF → WO⁻ + F", "ωB97M-V": 4.79, "PBE0-D3(BJ)": 4.93, "r²SCAN-D4": 5.16, "B2GP-PLYP-D3(BJ)": 4.96, "CCSD(T)": 4.8}, {"member": "e⁻ + WO2F → WO2⁻ + F", "note": "In the reference determinant of CCSD(T), WO2⁻ is a mixture of spins (⟨S²⟩ is 1.09, against 0.75 for a pure doublet), which makes CCSD(T) and B2GP-PLYP-D3(BJ) less sure.", "ωB97M-V": 4.07, "PBE0-D3(BJ)": 4.1, "r²SCAN-D4": 4.26, "B2GP-PLYP-D3(BJ)": 4.27, "CCSD(T)": 4.08}], "agreement": {"margin": 0.05, "all methods": {"on_each_member's_sign": {"agree": 3, "disagree": 0}, "on_each_pair's_order": {"agree": 3, "disagree": 0}}, "PBE0-D3(BJ) against ωB97M-V": {"on_each_member's_sign": {"agree": 3, "disagree": 0}, "on_each_pair's_order": {"agree": 3, "disagree": 0}, "mean_difference": 0.0867, "mean_absolute_difference_as_percent_of_the_mean_size": 2.0, "mean_absolute_difference_in_changes_between_members_as_percent_of_their_mean_size": 15.3}, "r²SCAN-D4 against ωB97M-V": {"on_each_member's_sign": {"agree": 3, "disagree": 0}, "on_each_pair's_order": {"agree": 3, "disagree": 0}, "mean_difference": 0.297, "mean_absolute_difference_as_percent_of_the_mean_size": 6.7, "mean_absolute_difference_in_changes_between_members_as_percent_of_their_mean_size": 25.0}, "B2GP-PLYP-D3(BJ) against ωB97M-V": {"on_each_member's_sign": {"agree": 3, "disagree": 0}, "on_each_pair's_order": {"agree": 3, "disagree": 0}, "mean_difference": 0.143, "mean_absolute_difference_as_percent_of_the_mean_size": 3.2, "mean_absolute_difference_in_changes_between_members_as_percent_of_their_mean_size": 19.4}, "CCSD(T) against ωB97M-V": {"on_each_member's_sign": {"agree": 3, "disagree": 0}, "on_each_pair's_order": {"agree": 3, "disagree": 0}, "mean_difference": -0.0467, "mean_absolute_difference_as_percent_of_the_mean_size": 1.4, "mean_absolute_difference_in_changes_between_members_as_percent_of_their_mean_size": 23.6}}}]}